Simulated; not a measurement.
{"formula": "Y2MgCu9", "space_group": "R-3m", "property": "electric field gradients and quadrupole couplings", "method": {"name": "r²SCAN", "program": "dft", "known_error": "In our tests on 74 crystals, 83 quadrupole couplings of various elements lay typically 10% from the measured ones, and within 25% four times in five, though small ones can be far off."}, "notes": ["The gradients are for atoms at rest. Vzz is the tensor's principal value of largest size. A coupling is the size of eQVzz/h, for the isotope's tabulated quadrupole moment Q (Stone, IAEA, INDC(NDS)-0833, 2021). A site's number counts its element's sites in the structure's order."], "caution": "Some of these results are doubtful; see the notes after them.", "values": {"sites": {"Y": {"Vzz_1e21_V_per_m2": null}, "Mg": {"Vzz_1e21_V_per_m2": 0.66, "asymmetry": 0.0, "isotope": "25Mg", "quadrupole_coupling_size_MHz": 3.15, "highest_NQR_line_MHz": 0.946}, "Cu1": {"Vzz_1e21_V_per_m2": -3.62, "asymmetry": 0.0, "Vzz_axis": "along c", "isotope": "63Cu", "quadrupole_coupling_size_MHz": 19.2, "highest_NQR_line_MHz": 9.62}, "Cu2": {"Vzz_1e21_V_per_m2": -2.57, "asymmetry": 0.0, "Vzz_axis": "along c", "isotope": "63Cu", "quadrupole_coupling_size_MHz": 13.7, "highest_NQR_line_MHz": 6.85}, "Cu3": {"Vzz_1e21_V_per_m2": 5.36, "asymmetry": 0.66, "Vzz_axis": "at right angles to c", "isotope": "63Cu", "quadrupole_coupling_size_MHz": 28.5, "highest_NQR_line_MHz": 15.3}}}, "structure": {"cell": {"a": 5.039, "c": 24.665}, "sites": [["Y", "6c", 0, 0, 0.1366], ["Mg", "3a", 0, 0, 0], ["Cu", "3b", 0, 0, 0.5], ["Cu", "6c", 0, 0, 0.3328], ["Cu", "18h", 0.1662, 0.8338, 0.2526]], "relaxed_in": "r²SCAN", "starting_structure": "a calculated one from the Alexandria database"}, "ground_state": {"method": "r²SCAN", "program": "dft", "energy_above_hull_meV_per_atom": 92, "magnetic_order": "none"}, "notes_on_the_results": {"notes": ["In 10²¹ V/m², Vzz comes out as +0.06 (asymmetry 0.00) at Y. That isn't given as a value, since it changes much with the k-points.", "By Löwdin's projections, Cu1's d orbitals hold 9.71 electrons, and dxy + dx²−y² − (dxz + dyz)/2 − dz² is −0.01, with z along the axis of Vzz; Cu2's d orbitals hold 9.82 electrons, and dxy + dx²−y² − (dxz + dyz)/2 − dz² is +0.03, with z along the axis of Vzz; Cu3's d orbitals hold 9.75 electrons, and dxy + dx²−y² − (dxz + dyz)/2 − dz² is +0.01, with z along the axis of Vzz. These counts move charge from anions to cations, so they compare only between sites with like neighbours, and to about 0.03 electron. A positive imbalance makes Vzz more positive, but uneven p orbitals, which aren't counted, often outweigh it.", "At Mg, a coarser mesh of k-points may change the gradient by up to a quarter, or by 0.04 × 10²¹ V/m² where it is small."]}, "run_times": {"this_property": ["r²SCAN single point with electric field gradients (12 atoms, 1,323 k-points): 16 s on 16 vCPUs (Intel Xeon).", "r²SCAN single point with electric field gradients (12 atoms, 500 k-points): 55 s on 4 vCPUs (Intel Xeon).", "r²SCAN single point (12 atoms, 500 k-points): 60 s on 4 vCPUs (Intel Xeon).", "Together these used 12 vCPU-minutes."]}}